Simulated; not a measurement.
{"formula": "CaPt2In5", "space_group": "Immm", "property": "electric field gradients and quadrupole couplings", "method": {"name": "r²SCAN", "program": "dft", "known_error": "These runs use's own PAW data, which differ from the ground state's."}, "notes": ["The gradients are for atoms at rest. Vzz is the tensor's principal value of largest size. A coupling is the size of eQVzz/h, for the isotope's tabulated quadrupole moment Q (Stone, IAEA, INDC(NDS)-0833, 2021). A site's number counts its element's sites in the structure's order.", "Spin–orbit coupling is left out, which can move the gradients at and beside Pt and In. In our tests it moved some heavy elements' by next to nothing, and Bi's in Bi₂Se₃ by over half.", "At Ca, In1 and In2, a coarser mesh of k-points may change the gradient by up to a quarter, or by 0.04 × 10²¹ V/m² where it is small.", "We haven't compared a gradient at Pt with measurement, so the known error doesn't cover it."], "structure": {"cell": {"a": 4.239, "b": 8.212, "c": 10.526}, "sites": [["Ca", "2a", 0, 0, 0], ["Pt", "4j", 0.5, 0, 0.2474], ["In", "2d", 0.5, 0, 0.5], ["In", "8l", 0, 0.1956, 0.3482]], "relaxed_in": "r²SCAN", "starting_structure": "a calculated one from the Alexandria database"}, "values": {"sites": {"Ca": {"Vzz_1e21_V_per_m2": 3.6, "asymmetry": 0.34, "isotope": "43Ca", "quadrupole_coupling_size_MHz": 3.55, "highest_NQR_line_MHz": 0.753}, "Pt": {"Vzz_1e21_V_per_m2": 7.94, "asymmetry": 0.07, "Vzz_axis": "along a"}, "In1": {"Vzz_1e21_V_per_m2": -20.9, "asymmetry": 0.26, "isotope": "115In", "quadrupole_coupling_size_MHz": 389, "highest_NQR_line_MHz": 64.6}, "In2": {"Vzz_1e21_V_per_m2": -8.84, "asymmetry": 0.33, "isotope": "115In", "quadrupole_coupling_size_MHz": 165, "highest_NQR_line_MHz": 27.3}}}, "ground_state": {"method": "r²SCAN", "program": "dft", "energy_above_hull_meV_per_atom": 79, "magnetic_order": "none"}, "notes_on_the_results": {"notes": ["By Löwdin's projections in the DFT code, Pt's d orbitals hold 9.12 electrons, and dxy + dx²−y² − (dxz + dyz)/2 − dz² is −0.04, with z along the axis of Vzz. These counts move charge from anions to cations, so they compare only between sites with like neighbours, and to about 0.03 electron. A positive imbalance makes Vzz more positive, but uneven p orbitals, which aren't counted, often outweigh it.", "The gradient at Pt is what is left of large parts that cancel."]}, "run_times": {"this_property": ["r²SCAN single point with electric field gradients (8 atoms, 2,160 k-points): 87 s on 4 vCPUs (Intel Xeon).", "r²SCAN single point with electric field gradients on a coarser k-mesh as a check (8 atoms, 1,080 k-points): 84 s on 4 vCPUs (Intel Xeon).", "r²SCAN single point (8 atoms, 540 k-points): 29 s on 4 vCPUs (AMD EPYC).", "Together these used 13 vCPU-minutes."]}}